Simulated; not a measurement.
{"formula": "VCu3Zn2", "space_group": "P4/mmm", "property": "Bader charges", "method": {"name": "r²SCAN, with Bader's analysis of the density", "program": "our DFT code", "known_error": "In our tests on over 100 crystals, our DFT code's and VASP's mean charges of an element differed by 0.01 e in the median, and by about 0.3 e at most, in perchlorates, where our DFT code's match a calculation with all the electrons."}, "notes": ["Sites are numbered by element in the order of the structure's list, and are given only where an element's atoms differ by 0.05 e or more.", "A Bader charge is not an oxidation state: in a salt it's usually smaller, and in an alloy it also counts how the atoms share the space.", "Our own script averages the atoms' charges, and gives any maximum of the density on a bond between two like atoms of a non-metal or metalloid to those atoms.", "Electrons between the atoms, as in an electride, count as an atom's unless the density has a maximum there."], "caution": "The crystal's structure or ground state is in some doubt; see the notes after the results.", "structure": {"cell": {"a": 2.608, "c": 11.072}, "sites": [["V", "1a", 0, 0, 0], ["Cu", "1d", 0.5, 0.5, 0.5], ["Cu", "2h", 0.5, 0.5, 0.1731], ["Zn", "2g", 0, 0, 0.3355]], "relaxed_in": "r²SCAN", "starting_structure": "a calculated one from the Alexandria database"}, "values": {"mean_charges_e": {"V": 0.75, "Cu": -0.34, "Zn": 0.14}, "charges_of_unlike_sites_e": {"Cu1": -0.15, "Cu2": -0.44}, "mean_basin_volumes_Å3": {"V": 11.4, "Cu": 13.2, "Zn": 12.2}}, "ground_state": {"method": "r²SCAN", "program": "our DFT code", "energy_above_hull_meV_per_atom": 43, "magnetic_order": "antiferromagnetic"}, "notes_on_the_results": {"notes": ["The remaining notes are on the crystal's structure and ground state.", "Only some starts reach its moments, and DFT often gives such a metal moments that the real one lacks, so this one's may not be real."]}, "run_times": {"this_property": ["Our DFT code, r²SCAN single point with Bader charges (12 atoms, 588 k-points, spin-polarised): 33 s on 16 vCPUs (AMD EPYC)."]}}